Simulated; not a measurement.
{"formula": "InAl4Sb5", "space_group": "Imm2", "property": "second-order optical susceptibility", "method": {"name": "r²SCAN perturbation theory to third order, for the electrons at low frequency with the ions held, on the structure from r²SCAN+rVV10", "program": "The DFT code, with our own scripts for the figures over directions", "known_error": "In our tests on CdTe, ZnGeP₂, GaAs and ZnO, whose gaps in r²SCAN are under 1.5 eV, the largest entries were 1.2, 1.2, 1.35 and 3.2 times those measured with infrared light (ZnO's by Zu et al., arXiv:2304.14532), and a smaller entry was far rougher."}, "notes": ["The response has local fields but no excitons, and keeps r²SCAN's own gap, which is about 1.3 eV on its k-mesh, though a mesh can miss the band edges.", "d is half of χ⁽²⁾, in Voigt's notation with x, y and z along a, b and c. Symmetry, and Kleinman's at low frequency, gives the entries that aren't listed, and all change sign in the inverted crystal.", "A powder's d is Kurtz and Perry's root mean square over orientations, which ignores phase matching. The largest d is a size, without its sign.", "The values leave out spin–orbit coupling.", "The remaining notes are on the crystal's structure and ground state.", "The gap in r²SCAN+rVV10 is typically 20 to 30% too narrow, by our tests.", "With spin–orbit coupling a gap in r²SCAN+rVV10 is usually too narrow, so it needn't be nearer the real one than the gap without."], "values": {"powder_d_pm_per_V": 73.7, "largest_d_with_pump_and_harmonic_polarised_alike_pm_per_V": 104, "light_polarised_for_that_d": "at θ = 55° from z and φ = 90° from x", "d_pm_per_V": {"d32": 89.9, "d31": -84.4, "d33": 2.07}, "refractive_indices_for_light_polarised": {"along a": 3.286, "along b": 3.296, "along c": 3.288}, "miller_ratio_pm_per_V": 0.078}, "structure": {"cell": {"a": 4.401, "b": 22.021, "c": 6.23}, "sites": [["In", "2a", 0, 0, 0], ["Al", "4d", 0, 0.2021, 0.0005], ["Al", "4d", 0, 0.3975, 0.9989], ["Sb", "2b", 0, 0.5, 0.2244], ["Sb", "4d", 0, 0.1053, 0.2564], ["Sb", "4d", 0, 0.3, 0.2548]], "relaxed_in": "r²SCAN+rVV10", "starting_structure": "a calculated one, made by putting other elements into a structure from the Materials Project or the Crystallography Open Database and relaxing it with the learned potential PET-OMat"}, "ground_state": {"method": "r²SCAN+rVV10", "program": "dft", "energy_above_hull_meV_per_atom": 3, "magnetic_order": "none"}, "notes_on_the_results": {"notes": ["Miller's ratio is the powder's d over the cube of the mean linear susceptibility. The run bounds its own numerical error at 0.06 pm/V in an entry of d."]}, "run_times": {"this_property": ["r²SCAN DFPT Raman tensors and χ⁽²⁾ with their ground state (10 atoms, 25 k-points, 675-point k-mesh for the density and further k-points of its own for the field's response): 14 min on 16 vCPUs (AMD EPYC)."]}}